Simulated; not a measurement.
{"formula": "ZrIr4Zn2Ga", "space_group": "P4/mmm", "property": "optical response and colour of a metal", "method": {"name": "r²SCAN", "program": "dft", "known_error": "In our tests on 21 metals, its reflectance near 633 nm missed the measured one by 4 percentage points in the median, but by 19 to 28 in copper, TiN and AuAl₂, and in an earlier test by 38 in VN."}, "notes": ["The spectrum is that of independent particles, without local fields or spin–orbit coupling. The free electrons' damping isn't calculated, but taken as 0.1 eV. The transitions between bands are smeared by 0.1 eV, and their lifetimes, which would smooth peaks and dips, are left out.", "A reflectance is a flat surface's at normal incidence, and the colour is that of its mirror reflection in daylight. They and ε are means over polarisations. The film is free-standing and has that mean ε, and the sunlight is AM1.5G. The sphere is far smaller than the wavelength, and a value for a range is a mean over photon energy. The dip is the lowest clear local minimum from 390 to 750 nm, and its place is only rough.", "The lowest plasmon is taken as the first energy at which ε₁ rises through zero with an ε₂ under 2, or under 5 if that zero is sharp. The strongest peak of energy loss can lie far higher. Over 8 eV ε₁ often grazes zero, so the plasmon can be many eV wide, and another zero could have counted. Its energy hasn't been tested against measurement."], "structure": {"cell": {"a": 4.315, "c": 6.273}, "sites": [["Zr", "1a", 0, 0, 0], ["Ir", "4i", 0, 0.5, 0.2655], ["Zn", "1b", 0, 0, 0.5], ["Zn", "1c", 0.5, 0.5, 0], ["Ga", "1d", 0.5, 0.5, 0.5]], "relaxed_in": "r²SCAN", "starting_structure": "a calculated one from the Open Quantum Materials Database"}, "values": {"unscreened_plasma_energy_of_free_electrons_eV": 4.88, "least_unscreened_plasma_energy_over_polarisations_eV": 4.72, "polarisation_of_plasmon_and_onset": "none, as they are those of the mean ε", "lowest_plasmon_eV": 19.9, "interband_onset_eV": null, "reflectance_percent": {"450 nm": 53, "550 nm": 49, "633 nm": 45, "650 nm": 45}, "permittivity_at_633_nm": {"ε1": 10, "ε2": 16}, "dip_in_reflectance": {"wavelength_nm": 630, "reflectance_percent": 45}, "interband_ε2": {"0.5 eV": 23, "0.75 eV": 17, "1 eV": 15, "1.25 eV": 16, "1.5 eV": 18, "2 eV": 16, "3 eV": 17, "5 eV": 10}, "colour_CIELAB": {"L*": 75, "a*": -3, "b*": -5, "C*": 6}, "sunlight_absorbed_by_an_opaque_piece_percent": 48, "daylight_through_a_10_nm_film_percent": 21, "width_of_hyperbolic_range_eV": 0.0, "absorption_of_a_small_sphere_in_water_um2_per_um3": {"400 to 700 nm": 10, "700 to 1350 nm": 6.1}, "mean_interband_ε2_from_800_to_2500_nm": 17}, "ground_state": {"method": "r²SCAN", "program": "dft", "energy_above_hull_meV_per_atom": 10, "magnetic_order": "none"}, "notes_on_the_results": {"notes": ["The free electrons' plasma energy is 4.88 eV (4.7 across c and 5.2 along c). The mean ε₁ first rises through zero at 1.04 eV, but with an ε₂ of 17 that is too damped to count as a plasmon. The lowest zero that is sharp, or has little loss, is the plasmon at 19.90 eV.", "Up to 8 eV, the mean ε₂ of the transitions between bands has a local peak of 26 at 2.5 eV. It is already over 1 at 0.3 eV, the lowest energy that is looked at, so no onset is given. A clear window, in which it stays under 1 just above the plasmon, is looked for only where the plasmon lies under 5 eV.", "At 633 nm, depending on the polarisation, it reflects 47% across c and 41% along c, a contrast of 6 points.", "The absorption of a small sphere of it in water has no strong, clear peak between 0.5 and 5 eV, but rises to 48 μm² per μm³ by 5 eV. The sphere's plasmon needs ε₁ near −3.5 and a small ε₂.", "From 2.87 eV to 3.56 eV, ε₁ is negative for one polarisation and positive for another, and that is the widest of several such stretches. But to count as hyperbolic it has to be larger in size than ε₂ in both, and no such range is 0.05 eV wide. Within that stretch it comes nearest at 3.00 eV, where ε is 3.4 + 16i across c and −1.1 + 20i along c."]}, "run_times": {"this_property": ["r²SCAN single point with independent-particle optics (8 atoms, 490 k-points, 245-point k-mesh for the optics, 121 bands, k·p interpolation between the k-points): 79 s on 4 vCPUs (AMD EPYC)."]}}